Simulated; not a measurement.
{"formula": "LiLaO2", "space_group": "P2_1/c", "property": "lattice thermal conductivity", "of": {"temperature_K": 600}, "method": {"name": "the phonons' Boltzmann equation with three-phonon, four-phonon and isotope scattering, and wave-like tunnelling between branches, on forces from r²SCAN", "program": "The DFT code, phono3py 4.13 and FourPhonon 1.3, with our own scripts for the force constants", "known_error": "In our tests near 300 K, some in PBEsol, crystals that were too anharmonic for this method or had imaginary modes came out at 0.3 to 4 times the measured value."}, "notes": ["The crystal is taken as perfectly ordered, and any mixing of its elements on one kind of site, as in a solid solution, would usually lower the conductivity, and greatly if their masses differ widely.", "Wavevectors q are in the reciprocal axes of the conventional cell.", "The remaining notes are on the crystal's structure and ground state.", "The gap in r²SCAN is typically 20 to 30% too narrow, by our tests."], "caution": "Some of these results are doubtful; see the notes after them.", "values": {"conductivity_W_per_m_K": null}, "structure": {"cell": {"a": 5.858, "b": 6.205, "c": 5.891, "beta": 101.9}, "sites": [["Li", "4e", 0.167, 0.1431, 0.1948], ["La", "4e", 0.298, 0.5709, 0.1988], ["O", "4e", 0.0748, 0.6293, 0.7979], ["O", "4e", 0.4072, 0.239, 0.9857]], "relaxed_in": "r²SCAN", "starting_structure": "a calculated one from the Materials Project"}, "ground_state": {"method": "r²SCAN", "program": "dft", "energy_above_hull_meV_per_atom": 10, "magnetic_order": "none"}, "notes_on_the_results": {"notes": ["The conductivity isn't settled, since at 600 K the calculated widths of its phonons are on average 15.6% of their frequencies, counting none as over 100%, and we trust this perturbation theory only up to 8%. The fitted force constants give no imaginary phonon.", "The solution itself came to 1.61 W/(m K), as a mean over directions. That and the figures below may be far off, and count as no values. In our tests, crystals that were too anharmonic mostly came out at 0.4 to 0.9 times their measured conductivities, but CuI at 4 times. The force constants were fitted to the forces in 86 randomly displaced supercells, with Born charges found by perturbation theory with r²SCAN.", "By direction, the solution came to 1.67 W/(m K) along a, 1.51 along b and 1.59 along c, and its principal values are 1.49, 1.51 and 1.84. The lowest lies 33° from c.", "The heat capacity is 3.00 MJ/(m³ K). In displacements as large as classical thermal motion's, the cubic forces are 21% of the harmonic ones. The strongest bonds set that figure, which says little of a loosely held atom. Over all the modes, most of which carry little heat, the phonons' widths are on average 15.6% of their frequencies. Four-phonon collisions make 18% of the scattering of those that carry the heat.", "Half of the heat is carried by phonons below 57 cm⁻¹, and nine tenths below 326, in a spectrum that reaches 651. Half is carried by free paths of over 7.0 nm, in modes that hold 0.47% of the heat capacity. Half is carried by phonons that are faster than 2.9 km/s, and half by those that live longer than 2.5 ps. These medians follow whichever modes still carry the heat, so more scattering can raise them.", "By frequency, in steps of 50 cm⁻¹ from zero, the shares of the heat are 46, 30, 7, 1, 1, 4, 2, 2 and 2%, with 5% above 450. By branch, counted from the lowest at each wavevector, the first 6 carry 18, 31, 25, 2, 2 and 1%, and the other 42 together 21%.", "These are the 8 modes with the largest shares of the heat on this mesh of 441 wavevectors, each with its number of equivalent wavevectors, its frequency, speed and lifetime, and their joint share: branch 3 at q = (1/9, 0, 0), ×2, 39 cm⁻¹, 6.0 km/s, 11 ps, 5.7%; branch 3 at q = (0, 1/7, 0), ×2, 49 cm⁻¹, 6.1 km/s, 4.8 ps, 3.5%; branch 2 at q = (1/9, 0, −1/7), ×2, 30 cm⁻¹, 3.6 km/s, 14 ps, 3.3%; branch 2 at q = (0, 0, 1/7), ×2, 25 cm⁻¹, 3.4 km/s, 14 ps, 3.2%; branch 3 at q = (1/9, 1/7, 0), ×4, 61 cm⁻¹, 5.7 km/s, 3.1 ps, 3.1%; branch 3 at q = (0, 0, 1/7), ×2, 42 cm⁻¹, 5.0 km/s, 5.8 ps, 2.9%; branch 2 at q = (1/9, 1/7, 0), ×4, 34 cm⁻¹, 3.3 km/s, 8.3 ps, 2.7%; branch 1 at q = (1/9, 0, 0), ×2, 18 cm⁻¹, 2.7 km/s, 19 ps, 2.0%. The modes nearest Γ also stand for the longer waves that the mesh misses, so their shares, and those of the lowest frequencies, depend on the mesh. The four-phonon rates are sampled at random, so the lifetime and share of a mode that is scattered mostly that way can be far off.", "It would be 13% higher without four-phonon scattering, the same with one isotope of each element, and the same by relaxation times, which treat every collision as resisting the flow. Tunnelling between modes gives 44% of it, or 0.71 W/(m K), which is left out of the shares of the heat above. Our own correction for the longest sound waves, which phono3py's mesh samples poorly, gives 9% of the conductivity. In grains of 100 nm, whose walls scatter every phonon, it is 1.48 W/(m K), or 92% as much. That includes 0.71 W/(m K) of tunnelling, which was calculated again with the walls' scattering added to the modes' widths. Of the heat in those grains, tunnelling aside, half is carried below 61 cm⁻¹ and nine tenths below 354, and the lowest three branches carry 70%. With tunnelling, the conductivity within such a grain is 1.47 W/(m K) along a, 1.43 along b and 1.49 along c. Tunnelling isn't calculated again for the mean values without four-phonon scattering and with one isotope of each element, but is held at 0.71 W/(m K).", "By the fitted force constants, the lowest optical mode at Γ is 100 cm⁻¹, moving the atoms mostly along a, with 96% of its kinetic energy on La; and the lowest mode of the waves that double the cell, at q = (1/2, 0, 0), is 60 cm⁻¹, moving the atoms mostly along c, with 86% of its kinetic energy on La and 10% on O. A mode can be low because its atoms are heavy, so these shares needn't show which atom is held most loosely.", "At 600 K its phonons are strongly damped. Heat then also shifts their frequencies, which is left out, and can change the value by a third or more.", "A separate calculation of its harmonic spectrum, by frozen waves, found no imaginary mode at its own wavevectors."]}, "run_times": {"this_property": ["Drawing of randomly displaced supercells: 2 s on 4 vCPUs (Intel Xeon).", "r²SCAN single point, 58 runs: from 7 s (80 atoms, 4 k-points) to 19 s (80 atoms, 9 k-points) on 16 vCPUs (AMD EPYC), summing to 11 min.", "r²SCAN single point, 32 runs: from 13 s (64 atoms, 2 k-points) to 25 s (64 atoms, 4 k-points) on 4 vCPUs (AMD EPYC), summing to 11 min.", "r²SCAN DFPT permittivity and Born charges with their ground state (16 atoms, 40 k-points, further k-points of its own for the field's response): 7 s on 16 vCPUs (AMD EPYC).", "phono3py and FourPhonon, phonon Boltzmann transport with three-phonon scattering and randomly sampled four-phonon processes, after a fit of force constants to given forces (16 atoms, 441 three-phonon q-points): 6.5 min on 16 vCPUs (AMD EPYC).", "Together these used 5.5 vCPU-hours."]}}